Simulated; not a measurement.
{"formula": "CrSO4·3H2O", "space_group": "Cc", "property": "band gap", "method": {"name": "HSE06, without phonons or spin–orbit coupling", "program": "dft", "known_error": "In our tests on 44 magnetic insulators of 3d metals, HSE06 missed the measured gap, mostly an edge of absorption, by 0.7 eV on average, and was usually too wide."}, "notes": ["Whether the gap is direct is judged in the zone of the magnetic cell, which is twice as large as the crystal's primitive cell and folds its bands.", "Excitations within a partly filled d shell can absorb light far below this gap.", "The remaining notes are on the crystal's structure and ground state.", "r²SCAN+U can choose the wrong magnetic order, or give one to a crystal that really has none."], "structure": {"cell": {"a": 5.629, "b": 13.27, "c": 7.485, "beta": 95.21}, "sites": [["Cr", "4a", 0, 0.134, 0], ["H", "4a", 0.0501, 0.3348, 0.5351], ["H", "4a", 0.0862, 0.105, 0.3567], ["H", "4a", 0.1855, 0.3092, 0.7252], ["H", "4a", 0.2341, 0.1977, 0.2927], ["H", "4a", 0.3654, 0.0811, 0.7925], ["H", "4a", 0.3894, 0.0252, 0.9795], ["S", "4a", 0.2386, 0.3832, 0.0808], ["O", "4a", 0.021, 0.4406, 0.1118], ["O", "4a", 0.1684, 0.1321, 0.2563], ["O", "4a", 0.1829, 0.3006, 0.9518], ["O", "4a", 0.1996, 0.309, 0.5949], ["O", "4a", 0.3207, 0.0859, 0.9166], ["O", "4a", 0.3313, 0.3351, 0.2544], ["O", "4a", 0.4207, 0.4507, 0.0158]], "relaxed_in": "r²SCAN+U (U = 1 eV on Cr)", "starting_structure": "a calculated one from the Materials Project"}, "values": {"band_gap_eV": 4.49, "gap_type": "direct", "least_direct_gap_eV": 4.49, "sizes_of_the_largest_moments_within_atomic_spheres_μB": {"Cr": 3.17}}, "ground_state": {"method": "r²SCAN+U", "program": "dft", "energy_above_hull_meV_per_atom": 62, "band_gap_eV": 2.5, "magnetic_order": "antiferromagnetic"}, "run_times": {"this_property": ["HSE06 single point with band energies (60 atoms, 16 k-points, bands at 6 k-points, spin-polarised): 2.9 min on 32 vCPUs (AMD EPYC)."]}}